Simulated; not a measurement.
{"formula": "MgRuGe2", "space_group": "Cmcm", "property": "electric field gradients and quadrupole couplings", "method": {"name": "r²SCAN", "program": "dft", "known_error": "In our tests on 74 crystals, 83 quadrupole couplings of various elements lay typically 10% from the measured ones, and within 25% four times in five, though small ones can be far off."}, "notes": ["The gradients are for atoms at rest. Vzz is the tensor's principal value of largest size. A coupling is the size of eQVzz/h, for the isotope's tabulated quadrupole moment Q (Stone, IAEA, INDC(NDS)-0833, 2021)."], "caution": "Some of these results are doubtful; see the notes after them.", "values": {"sites": {"Mg": {"Vzz_1e21_V_per_m2": -2.6, "asymmetry": 0.39, "Vzz_axis": "along b (towards a neighbouring Ru)", "isotope": "25Mg", "quadrupole_coupling_size_MHz": 12.5, "highest_NQR_line_MHz": 3.64}, "Ru": {"Vzz_1e21_V_per_m2": 8.65, "asymmetry": 0.2, "isotope": "101Ru", "quadrupole_coupling_size_MHz": 96.2, "highest_NQR_line_MHz": 28.6}, "Ge": {"Vzz_1e21_V_per_m2": -11.4, "asymmetry": 0.27, "isotope": "73Ge", "quadrupole_coupling_size_MHz": 54.0, "highest_NQR_line_MHz": 8.96}}}, "structure": {"cell": {"a": 3.263, "b": 9.833, "c": 7.929}, "sites": [["Mg", "4c", 0, 0.0493, 0.25], ["Ru", "4c", 0, 0.7753, 0.25], ["Ge", "8f", 0, 0.3647, 0.0307]], "relaxed_in": "r²SCAN", "starting_structure": "a calculated one from the Alexandria database"}, "ground_state": {"method": "r²SCAN", "program": "dft", "energy_above_hull_meV_per_atom": 62, "magnetic_order": "none"}, "notes_on_the_results": {"notes": ["At Ru and Ge, a coarser mesh of k-points may change the gradient by up to a quarter, or by 0.04 × 10²¹ V/m² where it is small."]}, "run_times": {"this_property": ["r²SCAN single point with electric field gradients, 2 runs (8 atoms): 13 s (1,500 k-points) and 21 s (3,024 k-points) on 16 vCPUs (AMD EPYC)."]}}